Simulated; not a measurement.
{"material": "amorphous SiO₂/largely crystalline HfO₂ with an oxide layer of 50% Eu and 50% La", "family": "dipole layers between amorphous silica and largely crystalline hafnia", "design": {"dopant": "La", "codopant": "Eu", "share": 50}, "added_cations_1e14_per_cm2": {"Eu": 3.63, "La": 3.63}, "method": "Learned potentials made this structure. NEP89 quenched the two films, and PET-MAD relaxed them, and then, with every mass set to 25 u, melted the middle of the stack at 5000 K, held it at 3200 K for 4.5 ps, cooled it to 1400 K in 9 ps and then to 100 K, and relaxed it. r²SCAN in VASP at 420 eV (PAW, Γ point, dipole correction) then relaxed it for up to 12 steps, towards 0.12 eV/Å. Atoms tagged 0 stayed where the potentials put them, and those tagged 2 moved as one body. A threshold shift is the vacuum step of a blank, which is the same stack with a layer of HfO₂, less this stack's. The learned potential is poor for open 4f shells, so it melted Y in place of Eu, and only the DFT relaxation tells the two apart. There Eu is trivalent, with its 4f electrons held in the core, so their levels are left out of the gap. Our DFT code has no PAW file of Eu, Gd or Yb with 4f in the core, so VASP calculated these cells. The undoped ones are our DFT code's.", "check_against_measurements": "This method missed its check: for six elements, differences between mean shifts were 0.32 V off, where 0.25 was allowed and predicting no change gives 0.44. That supports a large change's direction, and not its size. The other quantities are unchecked. No measured shift was compared for Eu.", "limits": "There is no silicon channel, gate metal or fixed charge, and the layer was put at the interface by hand. The potentials have no explicit long-range electrostatics. PET-MAD's energies favour large dipoles more than r²SCAN's do, so it probably exaggerates differences between layers. The slab's free faces can set its gap. The melt's height is fixed by an assumed volume for each oxide, which the added thickness mostly repeats.", "note": "This is one small glass. Its step scatters from glass to glass by 0.6 to 1.2 V, depending on the layer, so only the mean of many is a prediction. A state's shares are of its weight inside VASP's PAW spheres, and another division would give other shares.", "zero_of_the_shifts": "The blank only adds HfO₂ to HfO₂, which should shift nothing, yet its vacuum step lies 0.26 ± 0.05 V from that of the stack with no layer, for an unknown cause. So the zero of these shifts is unsure by about that much, and those from the blank were mostly more negative than the measured ones.", "threshold_shift_of_all_cells_V": {"mean": -0.536, "standard_error": 0.068, "cells": 127, "mean_from_the_stack_with_no_layer": -0.275}, "r2SCAN": {"vacuum_step_hafnia_less_silica_eV": -1.822, "slab_gap_eV": 4.096, "highest_filled_state_shares": {"O": 0.92, "Si": 0.0, "Hf": 0.01, "Eu": 0.04, "La": 0.02}, "lowest_empty_state_shares": {"O": 0.14, "Si": 0.0, "Hf": 0.83, "Eu": 0.01, "La": 0.02}, "threshold_shift_V": 0.302, "largest_force_left_eV_per_angstrom": 0.095, "dopants": {"Eu": {"effective_coordination_number": 5.6, "oxygen_bond_angstrom": 2.34, "share_of_its_oxygens_on_Si": 0.32, "share_of_its_oxygens_on_Hf": 0.58}, "La": {"effective_coordination_number": 4.76, "oxygen_bond_angstrom": 2.387, "share_of_its_oxygens_on_Si": 0.62, "share_of_its_oxygens_on_Hf": 0.25}}, "Si_O_Si_bridges": 42, "oxygens_on_one_Si": 12, "O_O_bonds": 0}, "structure_from_the_learned_potentials": {"cell_angstrom": [10.5, 10.5, 30.0], "elements": "O Si O Si O O O Si O O Si Si O O Si Si O Si O Si O O O O O O Si O O Si Si O Si O O O O O O O O O Si O Si Si Si Si O O O O O O O O Si Si O O O O Si Si O O Si O O O O Si O O Hf O Hf O O O O O O O Hf Hf O Hf O O O O O O O O O O O Hf O Hf O O O Hf Hf O Hf O Hf O O O O Hf O O O O O Hf Hf Hf O Hf O Hf O O O O O Hf Hf O Hf Hf Hf O Hf O Hf O O O O O Eu La O O O O La O O Eu La O Eu La O Eu", "tags": "10011010111001110001011000111001110010000001100101111000100010110011111012112111111111122212211122222221211122212221212122211111222121122221112211111111111111111111", "positions_angstrom": [[5.412, 3.908, 14.737], [8.084, 5.656, 6.828], [2.458, 1.23, 8.024], [8.671, 2.963, 15.652], [3.894, 5.813, 10.055], [4.621, 7.228, 5.733], [2.619, 3.285, 9.998], [8.967, 0.831, 7.413], [3.992, 7.419, 12.378], [5.743, 8.119, 10.527], [3.396, 4.45, 10.845], [7.81, 8.662, 7.03], [7.625, 8.585, 8.663], [8.393, 6.841, 10.806], [2.395, 7.848, 12.267], [6.67, 9.254, 9.805], [8.011, 5.58, 8.457], [2.859, 3.557, 5.995], [8.404, 7.239, 6.501], [8.143, 6.736, 12.41], [5.014, 1.647, 7.471], [8.846, 7.866, 13.311], [9.921, 2.941, 12.71], [6.356, 9.006, 6.398], [0.539, 3.223, 8.193], [4.599, 8.04, 8.197], [5.998, 2.812, 11.45], [9.434, 4.474, 10.487], [6.508, 6.684, 12.616], [5.016, 5.669, 6.147], [3.93, 6.607, 8.623], [7.526, 10.02, 10.914], [1.229, 7.386, 9.435], [2.544, 4.759, 12.161], [9.648, 1.973, 6.464], [4.716, 5.544, 7.725], [1.462, 0.827, 10.467], [10.43, 6.488, 9.181], [6.643, 5.344, 6.063], [5.637, 10.237, 8.986], [2.336, 6.854, 8.381], [2.965, 3.714, 7.607], [6.07, 1.26, 8.618], [7.452, 3.433, 11.703], [5.531, 7.904, 12.099], [10.417, 3.417, 6.674], [4.815, 8.59, 6.667], [1.293, 0.172, 11.993], [9.85, 0.458, 8.707], [10.306, 10.021, 11.446], [5.734, 1.911, 12.813], [9.664, 4.151, 15.241], [1.677, 7.209, 10.982], [3.967, 4.629, 5.4], [7.546, 1.38, 7.971], [0.984, 8.976, 9.272], [5.913, 2.4, 14.398], [3.644, 0.997, 6.882], [3.87, 9.921, 6.452], [9.304, 4.615, 6.443], [4.83, 3.918, 11.461], [1.226, 3.705, 5.692], [9.044, 5.836, 9.698], [8.969, 3.943, 11.961], [8.76, 9.914, 6.625], [3.258, 1.998, 5.636], [0.299, 10.324, 9.835], [5.832, 9.204, 12.977], [5.956, 2.109, 9.997], [8.829, 5.331, 12.9], [9.545, 1.576, 15.807], [2.073, 2.758, 8.559], [1.295, 0.982, 13.331], [3.187, 9.088, 22.778], [8.468, 3.749, 19.05], [7.234, 9.745, 15.266], [1.434, 7.974, 23.063], [10.144, 7.733, 18.932], [4.541, 0.063, 20.169], [1.346, 2.447, 21.023], [5.02, 7.048, 15.368], [8.392, 7.681, 20.927], [6.512, 2.335, 18.878], [5.031, 7.787, 20.887], [2.979, 1.398, 20.346], [3.187, 6.643, 20.506], [8.715, 10.415, 20.641], [10.185, 0.061, 24.166], [8.434, 4.158, 24.592], [4.933, 4.158, 24.6], [4.244, 4.717, 17.537], [8.436, 1.353, 24.541], [1.437, 9.412, 24.59], [6.772, 7.666, 18.841], [8.502, 5.195, 20.597], [1.419, 7.611, 20.975], [10.184, 9.088, 22.777], [8.433, 9.41, 24.592], [4.934, 6.601, 24.543], [3.186, 5.308, 24.168], [10.182, 1.311, 22.582], [3.187, 0.058, 24.169], [1.432, 6.602, 24.535], [7.855, 3.414, 16.969], [1.431, 1.354, 24.539], [10.193, 1.284, 20.485], [10.332, 6.206, 20.289], [4.798, 5.28, 20.462], [6.685, 0.059, 24.168], [3.187, 3.838, 22.777], [8.433, 2.723, 23.066], [8.353, 2.494, 20.851], [6.681, 3.839, 22.779], [3.186, 1.312, 22.586], [4.935, 9.409, 24.596], [0.294, 0.846, 17.358], [6.679, 6.562, 22.586], [9.083, 10.127, 17.754], [6.682, 9.09, 22.776], [1.276, 0.403, 19.428], [10.184, 6.561, 22.582], [8.433, 7.974, 23.066], [6.683, 5.307, 24.17], [1.423, 8.118, 18.007], [1.808, 5.497, 19.636], [8.457, 8.967, 19.284], [6.793, 10.202, 19.091], [5.077, 8.992, 19.036], [1.437, 4.16, 24.592], [3.186, 6.562, 22.585], [4.938, 1.352, 24.545], [6.732, 4.951, 18.817], [8.436, 6.6, 24.536], [4.969, 3.74, 19.182], [6.752, 6.333, 20.444], [10.186, 3.836, 22.777], [4.935, 7.971, 23.067], [1.436, 2.723, 23.065], [10.186, 5.308, 24.165], [1.279, 6.606, 16.84], [6.626, 1.161, 20.488], [5.12, 9.69, 17.214], [4.934, 2.721, 23.069], [6.683, 1.313, 22.585], [1.391, 2.361, 16.675], [2.374, 9.456, 12.176], [3.204, 2.746, 18.951], [3.285, 7.923, 18.837], [7.035, 0.562, 16.935], [8.121, 10.165, 13.079], [1.822, 7.252, 13.642], [1.857, 4.635, 15.091], [1.263, 9.644, 16.852], [7.567, 2.428, 14.562], [6.132, 5.51, 16.507], [10.08, 4.85, 18.669], [9.77, 2.116, 18.714], [1.883, 4.351, 17.568], [3.72, 5.435, 13.977], [5.383, 1.255, 15.387], [0.84, 2.763, 14.437], [0.13, 6.289, 14.796], [4.951, 2.469, 20.944], [5.158, 9.268, 15.083]]}, "structure_after_r2SCAN": {"cell_angstrom": [10.5, 10.5, 30.0], "elements": "O Si O Si O O O Si O O Si Si O O Si Si O Si O Si O O O O O O Si O O Si Si O Si O O O O O O O O O Si O Si Si Si Si O O O O O O O O Si Si O O O O Si Si O O Si O O O O Si O O Hf O Hf O O O O O O O Hf Hf O Hf O O O O O O O O O O O Hf O Hf O O O Hf Hf O Hf O Hf O O O O Hf O O O O O Hf Hf Hf O Hf O Hf O O O O O Hf Hf O Hf Hf Hf O Hf O Hf O O O O O Eu La O O O O La O O Eu La O Eu La O Eu", "tags": "10011010111001110001011000111001110010000001100101111000100010110011111012112111111111122212211122222221211122212221212122211111222121122221112211111111111111111111", "positions_angstrom": [[5.16, 3.889, 14.704], [8.084, 5.656, 6.828], [2.458, 1.23, 8.024], [8.352, 2.965, 15.69], [3.877, 5.817, 10.051], [4.621, 7.228, 5.733], [2.599, 3.276, 9.995], [8.967, 0.831, 7.413], [3.928, 7.373, 12.383], [5.723, 8.073, 10.49], [3.327, 4.471, 10.826], [7.81, 8.662, 7.03], [7.625, 8.585, 8.663], [8.387, 6.828, 10.802], [2.338, 7.835, 12.264], [6.652, 9.233, 9.8], [8.011, 5.58, 8.457], [2.859, 3.557, 5.995], [8.404, 7.239, 6.501], [8.075, 6.692, 12.385], [5.014, 1.647, 7.471], [8.734, 7.813, 13.338], [9.729, 2.823, 12.687], [6.356, 9.006, 6.398], [0.539, 3.223, 8.193], [4.599, 8.04, 8.197], [5.895, 2.833, 11.414], [9.402, 4.45, 10.482], [6.446, 6.615, 12.566], [5.016, 5.669, 6.147], [3.93, 6.607, 8.623], [7.487, 9.998, 10.929], [1.223, 7.39, 9.421], [2.406, 4.793, 12.092], [9.648, 1.973, 6.464], [4.716, 5.544, 7.725], [1.48, 0.816, 10.454], [10.43, 6.488, 9.181], [6.643, 5.344, 6.063], [5.637, 10.237, 8.986], [2.336, 6.854, 8.381], [2.965, 3.714, 7.607], [6.07, 1.26, 8.618], [7.33, 3.489, 11.658], [5.467, 7.827, 12.051], [10.417, 3.417, 6.674], [4.815, 8.59, 6.667], [1.301, 0.168, 11.977], [9.85, 0.458, 8.707], [10.31, 10.025, 11.447], [5.602, 1.898, 12.743], [9.398, 4.125, 15.333], [1.647, 7.209, 10.97], [3.967, 4.629, 5.4], [7.546, 1.38, 7.971], [0.984, 8.976, 9.272], [5.678, 2.395, 14.329], [3.644, 0.997, 6.882], [3.87, 9.921, 6.452], [9.304, 4.615, 6.443], [4.731, 3.935, 11.479], [1.226, 3.705, 5.692], [9.047, 5.827, 9.692], [8.866, 3.9, 11.924], [8.76, 9.914, 6.625], [3.258, 1.998, 5.636], [0.298, 10.324, 9.834], [5.766, 9.14, 12.914], [5.9, 2.13, 9.97], [8.77, 5.286, 12.878], [9.128, 1.517, 15.873], [2.073, 2.758, 8.559], [1.348, 0.985, 13.314], [2.63, 9.029, 22.748], [7.973, 3.691, 19.072], [6.929, 9.742, 15.242], [0.878, 7.915, 23.034], [9.598, 7.633, 18.953], [3.973, 0.035, 20.054], [0.8, 2.384, 21.01], [4.74, 7.017, 15.342], [7.796, 7.643, 20.93], [5.984, 2.283, 18.86], [4.498, 7.765, 20.861], [2.446, 1.367, 20.33], [2.672, 6.633, 20.491], [8.264, 10.321, 20.63], [9.629, 0.002, 24.136], [7.878, 4.1, 24.562], [4.376, 4.099, 24.57], [3.811, 4.671, 17.533], [7.88, 1.294, 24.511], [0.881, 9.354, 24.56], [6.234, 7.582, 18.8], [7.988, 5.16, 20.593], [0.892, 7.591, 20.944], [9.628, 9.03, 22.747], [7.877, 9.352, 24.562], [4.378, 6.542, 24.513], [2.63, 5.249, 24.138], [9.626, 1.252, 22.552], [2.63, -0.001, 24.139], [0.875, 6.543, 24.505], [7.461, 3.402, 16.977], [0.874, 1.295, 24.509], [9.661, 1.213, 20.473], [9.83, 6.124, 20.286], [4.261, 5.258, 20.436], [6.129, 0.0, 24.139], [2.631, 3.78, 22.748], [7.877, 2.664, 23.036], [7.809, 2.424, 20.84], [6.124, 3.78, 22.749], [2.63, 1.253, 22.556], [4.379, 9.35, 24.566], [-0.16, 0.777, 17.406], [6.123, 6.503, 22.557], [8.635, 10.026, 17.798], [6.126, 9.031, 22.746], [0.759, 0.358, 19.421], [9.628, 6.502, 22.552], [7.877, 7.915, 23.036], [6.127, 5.248, 24.14], [0.884, 8.073, 18.06], [1.299, 5.464, 19.672], [7.938, 8.894, 19.296], [6.285, 10.124, 19.155], [4.567, 8.952, 18.963], [0.881, 4.101, 24.562], [2.63, 6.503, 22.555], [4.382, 1.293, 24.515], [6.233, 4.867, 18.874], [7.88, 6.541, 24.506], [4.457, 3.706, 19.181], [6.223, 6.29, 20.434], [9.63, 3.778, 22.747], [4.378, 7.912, 23.038], [0.88, 2.664, 23.035], [9.629, 5.249, 24.136], [0.783, 6.593, 16.864], [6.063, 1.124, 20.465], [4.73, 9.644, 17.155], [4.378, 2.662, 23.039], [6.127, 1.254, 22.555], [0.986, 2.243, 16.734], [2.374, 9.444, 12.182], [2.684, 2.744, 18.981], [2.773, 7.885, 18.81], [6.653, 0.574, 16.946], [7.948, 10.148, 13.119], [1.708, 7.266, 13.632], [1.588, 4.602, 15.083], [0.767, 9.574, 16.882], [7.316, 2.463, 14.53], [5.748, 5.51, 16.581], [9.592, 4.763, 18.712], [9.232, 2.038, 18.705], [1.416, 4.315, 17.552], [3.482, 5.376, 13.964], [5.077, 1.249, 15.277], [0.614, 2.672, 14.469], [-0.09, 6.287, 14.702], [4.417, 2.414, 20.93], [4.806, 9.264, 14.955]]}, "run_times": ["melt and quench of 2 cells with the learned potential PET-MAD, 64 runs (164 atoms): 2,066 to 4,894 s each on 4 vCPUs (AMD EPYC, Intel Xeon).", "r²SCAN relaxation in VASP, 127 runs (164 atoms): 2,316 to 6,812 s each on 16 vCPUs (AMD EPYC, Intel Xeon).", "HSE06 single point in VASP, 4 runs (164 atoms): 1,960 to 2,099 s each on 16 vCPUs (AMD EPYC)."]}